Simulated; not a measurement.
{"formula": "Cu2CdGeTe3Se", "space_group": "Cm", "property": "a calculation that gave no result", "of": {"calculation": "a switching path"}, "method": {"name": "a switching path, for the crystal as relaxed in r²SCAN+rVV10", "program": "The DFT code for the ground state"}, "notes": ["The remaining notes are on the crystal's structure and ground state.", "r²SCAN+rVV10 puts Cu's and Ag's filled d levels too high, so such a compound's gap is typically 0.6 to 1.1 eV too narrow, and can close.", "With spin–orbit coupling a gap in r²SCAN+rVV10 is usually too narrow, so it needn't be nearer the real one than the gap without."], "structure": {"cell": {"a": 8.552, "b": 8.569, "c": 7.204, "beta": 125.82}, "sites": [["Cu", "4b", 0, 0.2371, 0], ["Cd", "2a", 0.4844, 0, 0.4763], ["Ge", "2a", 0.0068, 0, 0.4819], ["Te", "2a", 0.628, 0, 0.2081], ["Te", "4b", 0.1345, 0.2369, 0.7635], ["Se", "2a", 0.0988, 0, 0.2198]], "relaxed_in": "r²SCAN+rVV10", "starting_structure": "a calculated one from the Open Quantum Materials Database"}, "ground_state": {"method": "r²SCAN+rVV10", "program": "dft", "energy_above_hull_meV_per_atom": 25, "magnetic_order": "none"}, "notes_on_the_results": {"notes": ["The polarisation would be the change from a reference, a non-polar structure halfway to the reversed crystal, and each one that DFT was given couldn't be relaxed, or changed too far as it relaxed. The search found only far references, which take a large shear, or a shift of over 1.2 Å for some atom or 0.56 Å as a root mean square. A real crystal may well not switch by so long a route. Of three far references that were found, DFT was given only the nearest two. In r²SCAN+rVV10 the crystal's own gap is only 0.11 eV, under our limit of 0.15 eV, below which a Berry phase may not be converged."]}, "run_times": {"this_calculation": ["The learned potential PET-OMat, screening of polarisation-switching paths (8 atoms, 3 paths): 20 s on 4 vCPUs (AMD EPYC).", "r²SCAN+rVV10 relaxation, 5 runs (8 atoms): from 18 s (200 k-points, 6 steps) to 71 s (100 k-points, 30 steps) on 16 vCPUs (AMD EPYC), summing to 3.3 min.", "r²SCAN+rVV10 single point, 2 runs (8 atoms): 14 s (600 k-points) and 19 s (432 k-points) on 16 vCPUs (AMD EPYC).", "Together these used 63 vCPU-minutes."]}}